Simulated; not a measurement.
{"material": "bilayer Hg₃AsSe₄I", "family": "bilayers of layered halides, oxides and other crystals", "design": {"layer": "Hg3AsSe4I"}, "joint": "bilayer Hg₃AsSe₄I", "method": "Two layers in vacuum, at 0 K, with their atoms and lattice relaxed in r²SCAN+rVV10 (PAW, 500 eV, and 700 eV for the lattice). They are also pressed up to 1.2 Å closer and relaxed again, and the lower minimum is kept. Stiffnesses are those between the layers' centres of mass, with each plane of atoms free to move as a whole, and that for shear is the mean of two directions. The parted layers keep the joint's lattice. Where a crystal has two unlike gaps that alternate, only one is calculated. Band gaps are found on a k-mesh, where any spin–orbit shift is r²SCAN's, and any shift to HSE06 is interpolated from a mesh that may be coarser. Energies and forces have no spin–orbit coupling or dipole correction. No other stacking, magnetic order or charge-density wave is sought.", "check_against_measurements": {"summary": "The gap was compared with those of 43 bulk crystals (Crystallography Open Database), 36 of them with halogens outermost. On the 40 that gave a value it was 0.02 Å too wide on average, and 0.11 Å off in a change between two of them, against 1.0 Å for predicting none. Only three had gaps under 2 Å, which came out about 0.16 Å too narrow, and without them the error is 0.09 Å against 0.46. All but one had at most 8 atoms in a layer's cell, as only half of the list does. The comparison leaves out hydroxides, which are unchecked, and five layers with pnictogens outermost that had been compared earlier, one of which was 1.1 Å wider than its bulk crystal. The stiffnesses were compared with 13 crystals' each, nearly all from a bulk crystal's elastic constants or vibrations, which needn't be a bilayer's. A change in the shear stiffness was off by a factor of 2.3, against 2.7 for predicting none, and one in the normal stiffness by a factor of 2.6, which is no better than predicting none. Without that same pnictogen the factors are 1.5 and 1.9. The work of separation is unchecked.", "properties": {"gap between the layers": {"bar": "met", "least_change_taken_as_resolved": "0.35 Å"}}, "failed": {"normal stiffness": "an error in a change of 0.96 in the logarithm, against a bar of 0.25 and 0.88 for predicting no change"}}, "start": "The layers began as they lie in a measured crystal, of space group 186 (the Crystallography Open Database's entry 4321636; Inorganic Chemistry, 2000). Their gap began at 1.59 Å. Once relaxed, they were pressed 1.2 Å closer and relaxed again, which led to the same energy, within 0.002 J/m².", "spins": "The calculation has no spin polarisation.", "k_mesh": [8, 8], "values": {"normal_stiffness_GPa_per_nm": 43.9, "breathing_mode_per_cm": 26.0, "breathing_mode_share_of_rigid_motion": 0.99, "shear_stiffness_GPa_per_nm": 24.8, "shear_modes_per_cm": [19.4, 19.4], "gap_between_outermost_nuclei_angstrom": 1.631, "nearest_atoms": "Se–Se", "nearest_distance_angstrom": 3.45, "work_of_separation_J_per_m2": 0.307, "rigid_pull_angstrom_and_J_per_m2": [[-0.365, 0.0452], [-0.185, 0.0099], [-0.005, 0.0], [0.175, 0.0065], [0.355, 0.023], [0.535, 0.0451], [0.715, 0.0696], [0.895, 0.0945], [1.075, 0.1185]], "one_layer_as_it_lies_in_the_joint": {"method": "HSE06 plus r²SCAN's spin–orbit shift", "band_gap_eV": 2.58}, "bilayer": {"method": "HSE06 plus r²SCAN's spin–orbit shift", "band_gap_eV": 1.91}}, "structure_before_relaxing": {"lattice_angstrom": [[7.69, 0.0, 0.0], [-3.845, 6.6597, 0.0], [0.0, 0.0, 22.68]], "symbols": ["Hg", "Se", "I", "Se", "Se", "Hg", "Hg", "As", "Se", "Hg", "I", "Se", "Se", "Se", "Hg", "Hg", "As", "Se"], "positions_angstrom": [[0.0, 6.613, 8.336], [0.0, 4.44, 9.691], [3.845, 2.22, 10.547], [1.741, 1.005, 7.15], [5.949, 1.005, 7.15], [1.882, 3.353, 8.336], [-1.882, 3.353, 8.336], [0.0, 0.0, 8.461], [3.845, 4.65, 7.15], [1.963, 3.307, 13.319], [0.0, 4.44, 15.53], [3.845, 2.22, 14.675], [2.104, 5.655, 12.133], [0.0, 2.01, 12.133], [5.727, 3.307, 13.319], [3.845, 0.047, 13.319], [0.0, 0.0, 13.444], [-2.104, 5.655, 12.133]], "layer": [0, 0, 0, 0, 0, 0, 0, 0, 0, 1, 1, 1, 1, 1, 1, 1, 1, 1]}, "structure": {"lattice_angstrom": [[7.672, 0.0, 0.0], [-3.836, 6.6442, 0.0], [0.0, 0.0, 22.68]], "symbols": ["Hg", "Se", "I", "Se", "Se", "Hg", "Hg", "As", "Se", "Hg", "I", "Se", "Se", "Se", "Hg", "Hg", "As", "Se"], "positions_angstrom": [[0.0, 6.649, 8.378], [0.0, 4.429, 9.67], [3.836, 2.215, 10.532], [1.77, 1.022, 7.02], [5.902, 1.022, 7.02], [1.922, 3.32, 8.378], [-1.922, 3.32, 8.378], [0.0, 0.0, 8.299], [3.836, 4.601, 7.02], [1.933, 3.313, 13.527], [0.0, 4.429, 15.665], [3.836, 2.215, 14.876], [2.067, 5.623, 12.163], [0.0, 2.043, 12.163], [5.739, 3.313, 13.527], [3.836, 0.018, 13.527], [0.0, 0.0, 13.43], [-2.067, 5.623, 12.163]], "layer": [0, 0, 0, 0, 0, 0, 0, 0, 0, 1, 1, 1, 1, 1, 1, 1, 1, 1]}, "run_times": ["r²SCAN+rVV10 relaxation of the lattice in the DFT code, 2 runs (18 atoms): 223 to 312 s each on 16 vCPUs (AMD EPYC).", "r²SCAN+rVV10 relaxation, 3 runs (9 to 18 atoms): 50 to 124 s each on 16 vCPUs (AMD EPYC, Intel Xeon).", "r²SCAN+rVV10 single points, 9 runs (18 atoms): 131 to 1,546 s each on 16 vCPUs (AMD EPYC, Intel Xeon).", "r²SCAN+rVV10 band edges, 4 runs (9 to 18 atoms): 10 to 92 s each on 16 vCPUs (AMD EPYC, Intel Xeon).", "r²SCAN spin–orbit band edges (9 atoms): 84 s on 16 vCPUs (AMD EPYC).", "HSE06 band edges, 2 runs (9 to 18 atoms): 66 to 255 s each on 16 vCPUs (AMD EPYC, Intel Xeon).", "r²SCAN spin–orbit band edges (18 atoms): 98 s on 60 vCPUs (AMD EPYC)."]}